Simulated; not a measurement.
{"formula": "Ca5Sn2As6", "space_group": "Pbam", "property": "point defect", "of": {"defect": "As on Sn's site"}, "method": {"name": "HSE06 supercell at one k-point, with the atoms held where r²SCAN+rVV10 left them after a search in PBEsol, and corrected for its size", "program": "VASP 6.6.1, with our DFT code for the band gap and the permittivities, and pydefect 0.10.1 for the correction"}, "notes": ["Charges from +1 to −1 were calculated, in a supercell of 78 atoms whose images lie 11.8 Å apart. There, at one mean-value k-point, away from Γ, VASP relaxed eleven defect structures with PBEsol, and then, with r²SCAN+rVV10, the best at each charge that the defect held. A relaxation stops, often at its first step in the second functional, once it is predicted to gain under 4 meV more in the first or 8 meV in the second, and that gain is counted. One that runs out of steps may have up to 50 meV left. The size correction (after Kumagai and Oba) uses a static permittivity of 18 to 21 by axis.", "VASP then ran HSE06 on three of the defect's structures and on the perfect cell, with the atoms held. Those are the states that were stable in r²SCAN or might become so, and the hybrid hasn't tested any other charge. The valence-band top is the perfect cell's highest level, moved by r²SCAN's step from its k-point to the true top, and the gap of 0.8 eV is HSE06's by our DFT code. These values leave out spin–orbit coupling, which hardly changes the ground state's gap.", "Only the nearest neighbours are listed, so longer bonds may be left out."], "caution": "Some of these results are doubtful; see the notes after them.", "structure": {"cell": {"a": 11.806, "b": 13.577, "c": 4.124}, "sites": [["Ca", "2a", 0, 0, 0], ["Ca", "4g", 0.1234, 0.2396, 0], ["Ca", "4g", 0.128, 0.5656, 0], ["Sn", "4h", 0.2141, 0.8927, 0.5], ["As", "4g", 0.1259, 0.7982, 0], ["As", "4h", 0.0674, 0.3877, 0.5], ["As", "4h", 0.1693, 0.0808, 0.5]], "relaxed_in": "r²SCAN+rVV10", "starting_structure": "a calculated one from the Materials Project"}, "values": {"host_band_gap_eV": 0.8, "stable_charges": [1, 0, -1], "transition_levels": [{"charges": "+1/0", "above_valence_band_eV": 0.39, "below_conduction_band_eV": 0.41}, {"charges": "0/-1", "above_valence_band_eV": 0.59, "below_conduction_band_eV": 0.21}]}, "ground_state": {"method": "r²SCAN+rVV10", "program": "our DFT code", "energy_above_hull_meV_per_atom": 0, "magnetic_order": "none"}, "notes_on_the_results": {"notes": ["As the Fermi level rises through the gap, the defect's charge goes from +1 to 0, then −1. (+1/0) lies 0.39 eV above the valence-band top and 0.41 eV below the conduction-band bottom. (0/−1) lies 0.59 eV above the valence-band top and 0.21 eV below the conduction-band bottom.", "Counting from the valence-band top, the study from r²SCAN+rVV10's energies, in the same gap, has (+1/0) at 0.28 eV; (0/−1) at 0.50 eV.", "At a charge of +1, it has 4 As at 2.46 to 2.54 Å, where Sn had 4 As at 2.58 to 2.64 Å. At a charge of 0, with one unpaired electron and 70% of the atoms' spin on five As, it has 4 As at 2.48 to 2.61 Å, where Sn had 4 As at 2.58 to 2.64 Å. At a charge of −1, it has 4 As at 2.52 to 2.69 Å, where Sn had 4 As at 2.58 to 2.64 Å.", "Not every starting structure settled in the search for a distortion that traps an electron at a charge of +1, so a lower state at a charge of 0 may have been missed.", "The charge 0 is stable by only 0.10 eV, which is within this method's error, so it may not be stable at all.", "The remaining notes are on the crystal's structure and ground state.", "At its size, the gap in r²SCAN+rVV10 is typically 20 to 40% too narrow, by our tests, and can be under half the real one."], "on_the_method": {"known_error": "This sort of defect wasn't checked systematically, but donors' levels deeper than 0.1 eV were 0.3 eV from measured ones on average, and anion vacancies' 0.5 eV."}}, "run_times": {"this_property": ["Our DFT code, r²SCAN single point (26 atoms, 20 k-points): 49 s on 4 vCPUs (AMD EPYC).", "Our DFT code, r²SCAN single point (26 atoms, 72 k-points): 22 s on 16 vCPUs (AMD EPYC).", "Our DFT code, r²SCAN single point with band energies, 2 runs (26 atoms, 40 k-points): 20 s (bands at 21 k-points) and 45 s (bands at 75 k-points) on 16 vCPUs (AMD EPYC).", "Our DFT code, HSE06 single point with band energies (26 atoms, 24 k-points, bands at 7 k-points): 7.2 min on 32 vCPUs (AMD EPYC).", "Our DFT code, r²SCAN single point with band energies (26 atoms, 32 k-points, bands at 4 k-points): 47 s on 4 vCPUs (AMD EPYC).", "Our DFT code, r²SCAN DFPT Γ-point phonons, permittivity and Born charges with their ground state (26 atoms, 72 k-points, further k-points of its own for the field's response): 9.7 min on 16 vCPUs (AMD EPYC).", "pydefect, finite-size charge corrections, 12 runs: 2 to 3 s each on 4 vCPUs, summing to 34 s.", "Its runs, timed or not, include those on the perfect crystal, and the semilocal search for the defect's structures."]}}